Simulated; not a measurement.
{"formula": "Rb2Se2", "space_group": "P-62m", "property": "electronic permittivity and Born charges", "method": {"name": "HSE06 perturbation theory, with the ions held, on the structure from r²SCAN+rVV10", "program": "dft", "known_error": "In our tests of HSE06 on 19 crystals without moments, the electronic permittivity was typically 2% from the measured one, and at worst 35% too low."}, "notes": ["The indices and the reflectance, at normal incidence, hold well below the gap and above the vibrations, and the polarisability is by Clausius and Mossotti's relation. A single permittivity is a mean over directions, and the single index and the reflectance follow from the mean electronic permittivity. The principal indices are listed lowest first, and the birefringence is their spread.", "Tensors have x along a and y in the plane of a and b, and a Born tensor is that of the atom at its site's listed position, with a row for each direction of the field. An element's sites are numbered in the structure's order.", "The structure's stability wasn't tested in HSE06.", "The remaining notes are on the crystal's structure and ground state.", "A real form can lie above another if it is made at high pressure or temperature. DFT can also misrank two forms, as r²SCAN puts rutile above anatase, and hcp Co above bcc.", "The gap in r²SCAN+rVV10 is typically 20 to 30% too narrow, by our tests."], "caution": "Some of these results are doubtful; see the notes after them.", "structure": {"cell": {"a": 9.272, "c": 6.145}, "sites": [["Rb", "3f", 0.3134, 0, 0], ["Rb", "3g", 0.6479, 0, 0.5], ["Se", "2e", 0, 0, 0.3045], ["Se", "4h", "1/3", "2/3", 0.1969]], "relaxed_in": "r²SCAN+rVV10", "starting_structure": "a calculated one from the Materials Project"}, "values": {"electronic_permittivity": 3.24, "refractive_index": 1.8, "principal_refractive_indices": [1.702, 1.702, 1.98], "birefringence": 0.278, "reflectance_below_the_gap": 0.082, "electronic_polarisability_Å3_per_formula_unit": 15.6, "electronic_permittivity_tensor": [[2.9, 0, 0], [0, 2.9, 0], [0, 0, 3.92]], "born_charges_e": [{"site": "Rb1", "mean": 1.06, "tensor": [[1.12, 0, 0], [0, 1.14, 0], [0, 0, 0.93]]}, {"site": "Rb2", "mean": 1.13, "tensor": [[1.14, 0, 0], [0, 1.12, 0], [0, 0, 1.14]]}, {"site": "Se1", "mean": -1.09, "tensor": [[-1.13, 0, 0], [0, -1.13, 0], [0, 0, -1.03]]}, {"site": "Se2", "mean": -1.1, "tensor": [[-1.13, 0.01, 0], [-0.01, -1.13, 0], [0, 0, -1.04]]}]}, "ground_state": {"method": "r²SCAN+rVV10", "program": "dft", "energy_above_hull_meV_per_atom": 14, "magnetic_order": "none"}, "notes_on_the_results": {"notes": ["Where the gap without exact exchange is narrow or closed, as it is here, HSE06's electronic permittivity can be far off.", "The remaining notes are on the crystal's structure and ground state.", "The crystal lies 14 meV per atom above another structure of this formula, one built by analogy with a form of RbTe, in space group Pbam."]}, "run_times": {"this_property": ["HSE06 single point (12 atoms, 36 k-points): 29 s on 16 vCPUs (AMD EPYC).", "HSE06 DFPT permittivity and Born charges with their ground state (12 atoms, 36 k-points, 6×6×6 k-mesh for the field's response in a reduced basis, 2×2×2 k-mesh for the exact exchange in that response): 40 min on 32 vCPUs (Intel Xeon).", "Together these used 21 vCPU-hours."]}}